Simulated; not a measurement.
{"formula": "Pb3TeO4I2", "space_group": "Amm2", "property": "Bader charges", "method": {"name": "r²SCAN, with Bader's analysis of the density", "program": "our DFT code", "known_error": "In our tests on over 100 crystals, our DFT code's and VASP's mean charges of an element differed by 0.01 e in the median, and by about 0.3 e at most, in perchlorates, where our DFT code's match a calculation with all the electrons."}, "notes": ["A Bader charge is not an oxidation state: in a salt it's usually smaller, and in an alloy it also counts how the atoms share the space.", "Our own script averages the atoms' charges, and gives any maximum of the density on a bond between two like atoms of a non-metal or metalloid to those atoms.", "The values leave out spin–orbit coupling.", "The remaining notes are on the crystal's structure and ground state.", "The gap in r²SCAN is typically 20 to 30% too narrow, by our tests.", "With spin–orbit coupling a gap in r²SCAN is usually too narrow, so it needn't be nearer the real one than the gap without."], "structure": {"cell": {"a": 5.73, "b": 5.75, "c": 13.813}, "sites": [["Pb", "2a", 0, 0, 0], ["Pb", "2a", 0, 0, 0.3099], ["Pb", "2b", 0.5, 0, 0.5025], ["Te", "2b", 0.5, 0, 0.8463], ["I", "2a", 0, 0, 0.6542], ["I", "2b", 0.5, 0, 0.1651], ["O", "8f", 0.2712, 0.2274, 0.9036]], "relaxed_in": "r²SCAN", "starting_structure": "a calculated one, made by putting other elements into a structure from the Materials Project or the Crystallography Open Database and relaxing it with the learned potential PET-OMat"}, "values": {"mean_charges_e": {"Pb": 1.33, "Te": 2.25, "I": -0.63, "O": -1.24}, "mean_basin_volumes_Å3": {"Pb": 23.1, "Te": 18.8, "I": 41.8, "O": 14.0}}, "ground_state": {"method": "r²SCAN", "program": "our DFT code", "energy_above_hull_meV_per_atom": 0, "magnetic_order": "none"}, "run_times": {"this_property": ["Our DFT code, r²SCAN single point with Bader charges (10 atoms, 200 k-points): 35 s on 4 vCPUs (Intel Xeon)."]}}